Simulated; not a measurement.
{"material": "amorphous SiO₂/largely crystalline HfO₂ with an oxide layer of 75% Mo and 25% La", "family": "dipole layers between amorphous silica and largely crystalline hafnia", "design": {"dopant": "Mo", "codopant": "La", "share": 25}, "added_cations_1e14_per_cm2": {"La": 1.81, "Mo": 5.44}, "method": "Learned potentials made this structure. NEP89 quenched the two films, and PET-MAD relaxed them, and then, with every mass set to 25 u, melted the middle of the stack at 5000 K, held it at 3200 K for 4.5 ps, cooled it to 1400 K in 9 ps and then to 100 K, and relaxed it. r²SCAN at 500 eV (PAW, Γ point, dipole correction) then relaxed it for up to 12 steps, towards 0.12 eV/Å. Atoms tagged 0 stayed where the potentials put them, and those tagged 2 moved as one body. The undoped stacks' and crystalline oxides' values were calculated beforehand in the DFT code, with the same PAW files. A threshold shift is the vacuum step of a blank, which is the same stack with a layer of HfO₂, less this stack's.", "check_against_measurements": "This method missed its check: for six elements, differences between mean shifts were 0.32 V off, where 0.25 was allowed and predicting no change gives 0.44. That supports a large change's direction, and not its size. The other quantities are unchecked. No measured shift was compared for Mo.", "limits": "There is no silicon channel, gate metal or fixed charge, and the layer was put at the interface by hand. The potentials have no explicit long-range electrostatics. PET-MAD's energies favour large dipoles more than r²SCAN's do, so it probably exaggerates differences between layers. The slab's free faces can set its gap. The melt's height is fixed by an assumed volume for each oxide, which the added thickness mostly repeats.", "note": "This is one small glass. Its step scatters from glass to glass by 0.6 to 1.2 V, depending on the layer, so only the mean of many is a prediction. A state's shares are as the DFT code divides it among the atoms, and another division would give other shares.", "zero_of_the_shifts": "The blank only adds HfO₂ to HfO₂, which should shift nothing, yet its vacuum step lies 0.26 ± 0.05 V from that of the stack with no layer, for an unknown cause. So the zero of these shifts is unsure by about that much, and those from the blank were mostly more negative than the measured ones.", "threshold_shift_of_all_cells_V": {"mean": -0.326, "standard_error": 0.084, "cells": 125, "mean_from_the_stack_with_no_layer": -0.053}, "r2SCAN": {"vacuum_step_hafnia_less_silica_eV": -1.179, "slab_gap_eV": 3.031, "highest_filled_state_shares": {"Si": 0.0, "O": 0.95, "Hf": 0.04, "Mo": 0.0, "La": 0.01}, "lowest_empty_state_shares": {"Si": 0.0, "O": 0.4, "Hf": 0.02, "Mo": 0.57, "La": 0.01}, "threshold_shift_V": -0.361, "largest_force_left_eV_per_angstrom": 1.286, "dopants": {"La": {"effective_coordination_number": 6.17, "oxygen_bond_angstrom": 2.503, "share_of_its_oxygens_on_Si": 0.08, "share_of_its_oxygens_on_Hf": 0.62}, "Mo": {"effective_coordination_number": 3.85, "oxygen_bond_angstrom": 1.791, "share_of_its_oxygens_on_Si": 0.17, "share_of_its_oxygens_on_Hf": 0.33}}, "Si_O_Si_bridges": 46, "oxygens_on_one_Si": 4, "O_O_bonds": 0}, "structure_from_the_learned_potentials": {"cell_angstrom": [10.5, 10.5, 31.0], "elements": "Si O Si O O O O Si Si Si O Si Si O O O O O Si O O O Si Si O O Si O O Si Si O Si O O O O O Si O O Si O O O O O Si Si O O O O Si Si O O O O O O Si Si O O O O Si O Si O O O Hf Hf O Hf Hf O Hf Hf O O O O O O O O O Hf Hf Hf O O O O O O O Hf Hf Hf Hf O O O O Hf O O O Hf O O Hf O O O O O Hf O O O O O Hf O O O O Hf O Hf Hf Hf Hf O O O O O Hf O Mo O Mo O O O O Mo O O O O Mo La O O O O Mo O Mo O O O O La O O", "tags": "11111001000011011001110101010110000100111000010100101100000111001011101122211121121121111122211112121112121211111212221211212212111211111211122111111111111111111111111111111", "positions_angstrom": [[6.328, 6.808, 9.836], [1.783, 7.945, 12.818], [1.805, 4.186, 10.75], [3.647, 1.737, 12.222], [7.088, 0.348, 9.798], [4.228, 0.771, 6.202], [3.615, 0.023, 8.556], [10.316, 6.252, 10.324], [8.544, 1.323, 6.318], [1.654, 8.799, 6.822], [7.317, 7.693, 6.299], [6.32, 3.353, 6.354], [7.784, 4.604, 11.057], [7.394, 3.386, 10.064], [10.498, 6.438, 8.743], [6.715, 5.813, 11.063], [9.15, 5.192, 10.523], [3.289, 8.769, 6.653], [4.272, 9.977, 7.171], [6.694, 8.318, 10.17], [1.438, 2.952, 11.71], [3.292, 1.202, 15.887], [1.027, 1.058, 6.033], [5.984, 3.131, 9.331], [3.034, 5.487, 8.219], [5.076, 2.165, 10.205], [7.544, 6.204, 6.942], [10.089, 7.643, 11.122], [8.376, 9.32, 8.182], [5.075, 1.404, 11.622], [7.686, 2.475, 13.111], [3.107, 3.1, 7.328], [0.102, 6.146, 7.163], [7.594, 2.522, 5.769], [7.888, 10.376, 5.902], [8.898, 1.486, 12.683], [9.104, 5.886, 6.634], [1.35, 9.315, 8.364], [2.114, 1.475, 11.809], [9.554, 0.197, 10.359], [1.064, 5.572, 11.073], [2.081, 4.222, 7.863], [1.308, 1.248, 7.639], [0.946, 4.78, 6.856], [2.177, 1.953, 5.255], [1.603, 0.77, 13.197], [8.712, 1.345, 7.962], [6.59, 9.726, 10.884], [7.343, 9.203, 6.902], [6.665, 4.953, 6.361], [6.252, 1.908, 12.621], [1.139, 9.95, 5.775], [5.18, 10.302, 11.389], [4.026, 5.43, 9.49], [8.544, 0.18, 9.086], [5.803, 9.532, 7.294], [6.145, 2.661, 7.832], [0.892, 7.412, 6.514], [7.179, 6.339, 8.52], [7.945, 5.497, 14.704], [1.408, 3.702, 9.243], [9.092, 0.052, 11.945], [2.012, 0.276, 8.75], [4.918, 3.121, 5.517], [3.361, 4.661, 10.756], [10.025, 1.533, 5.673], [1.887, 0.729, 10.344], [0.184, 8.146, 12.551], [5.287, 4.544, 9.1], [3.613, 2.255, 6.028], [4.699, 6.873, 9.713], [7.689, 9.768, 12.073], [1.975, 9.483, 23.896], [8.981, 7.812, 25.026], [0.242, 5.375, 23.418], [0.134, 6.003, 21.443], [9.018, 2.423, 22.78], [1.908, 2.522, 19.043], [8.991, 4.385, 23.924], [3.663, 5.388, 19.563], [5.592, 7.642, 21.292], [7.232, 6.566, 25.154], [5.663, 1.858, 20.913], [7.22, 0.879, 22.624], [5.48, 1.419, 24.601], [3.932, 8.813, 17.6], [7.212, 8.815, 21.503], [5.682, 3.13, 16.467], [7.189, 8.105, 18.26], [3.878, 8.758, 21.592], [3.722, 0.084, 24.433], [7.224, 0.083, 24.445], [5.479, 7.82, 25.02], [2.013, 1.707, 20.915], [3.744, 3.478, 22.406], [7.66, 2.735, 14.741], [5.361, 4.305, 19.418], [3.734, 9.006, 25.736], [7.226, 6.215, 21.497], [8.982, 1.415, 24.617], [0.166, 0.092, 20.643], [2.076, 7.997, 17.558], [5.474, 7.444, 17.516], [3.742, 5.378, 23.417], [3.701, 6.116, 21.472], [1.981, 1.419, 24.599], [0.365, 3.611, 18.222], [1.97, 6.913, 23.22], [6.922, 3.303, 20.032], [3.808, 0.933, 22.602], [8.955, 9.62, 19.934], [1.968, 4.329, 20.05], [1.989, 2.513, 22.824], [5.492, 4.392, 23.914], [5.078, 7.005, 19.482], [0.221, 0.081, 24.444], [5.472, 6.912, 23.214], [3.732, 6.564, 25.157], [10.26, 7.22, 13.856], [0.227, 9.001, 25.745], [1.808, 9.316, 15.714], [7.275, 0.221, 20.618], [7.221, 9.004, 25.745], [1.51, 5.122, 13.853], [1.991, 4.389, 23.915], [0.232, 6.561, 25.163], [7.225, 3.48, 22.209], [7.247, 5.376, 23.416], [0.36, 8.796, 18.081], [5.493, 10.024, 19.783], [8.921, 1.549, 20.892], [5.481, 9.484, 23.884], [3.746, 0.207, 20.658], [0.177, 8.653, 21.585], [10.39, 5.091, 19.596], [8.941, 7.612, 21.173], [5.452, 2.481, 22.861], [1.978, 7.815, 25.025], [3.784, 6.066, 17.492], [2.024, 9.673, 20.283], [0.215, 0.87, 22.596], [8.985, 6.908, 23.218], [8.975, 9.479, 23.899], [2.047, 7.822, 21.276], [7.94, 3.947, 12.514], [1.523, 6.705, 14.365], [3.607, 4.308, 15.088], [4.312, 4.362, 16.599], [2.104, 6.978, 19.386], [0.23, 3.432, 22.398], [9.104, 7.456, 16.454], [10.178, 9.662, 12.716], [9.004, 8.494, 17.764], [3.94, 9.929, 14.028], [7.172, 1.656, 18.808], [0.484, 1.058, 18.878], [5.954, 5.593, 16.441], [7.326, 4.35, 15.749], [9.355, 1.864, 17.535], [1.374, 6.678, 16.193], [8.436, 4.169, 17.048], [8.733, 4.134, 19.883], [8.611, 10.097, 17.089], [1.949, 0.461, 15.048], [9.416, 6.884, 19.307], [4.71, 8.398, 14.256], [3.531, 1.179, 18.846], [3.45, 7.094, 14.568], [0.578, 1.282, 15.747], [3.226, 3.59, 17.795], [5.183, 0.559, 17.524], [5.628, 7.986, 12.894], [5.794, 8.528, 15.742]]}, "structure_after_r2SCAN": {"cell_angstrom": [10.5, 10.5, 31.0], "elements": "Si O Si O O O O Si Si Si O Si Si O O O O O Si O O O Si Si O O Si O O Si Si O Si O O O O O Si O O Si O O O O O Si Si O O O O Si Si O O O O O O Si Si O O O O Si O Si O O O Hf Hf O Hf Hf O Hf Hf O O O O O O O O O Hf Hf Hf O O O O O O O Hf Hf Hf Hf O O O O Hf O O O Hf O O Hf O O O O O Hf O O O O O Hf O O O O Hf O Hf Hf Hf Hf O O O O O Hf O Mo O Mo O O O O Mo O O O O Mo La O O O O Mo O Mo O O O O La O O", "tags": "11111001000011011001110101010110000100111000010100101100000111001011101122211121121121111122211112121112121211111212221211212212111211111211122111111111111111111111111111111", "positions_angstrom": [[6.336, 6.787, 9.844], [1.458, 7.616, 13.08], [1.79, 4.251, 10.737], [3.507, 1.588, 12.237], [7.062, 0.351, 9.765], [4.228, 0.771, 6.202], [3.615, 0.023, 8.556], [10.256, 6.211, 10.298], [8.544, 1.323, 6.318], [1.654, 8.799, 6.822], [7.317, 7.693, 6.299], [6.32, 3.353, 6.354], [7.779, 4.532, 11.032], [7.3, 3.308, 10.089], [10.498, 6.438, 8.743], [6.75, 5.785, 11.061], [9.133, 5.09, 10.42], [3.289, 8.769, 6.653], [4.272, 9.977, 7.171], [6.679, 8.302, 10.172], [1.428, 3.037, 11.69], [2.623, 0.902, 15.561], [1.027, 1.058, 6.033], [5.902, 3.091, 9.334], [3.034, 5.487, 8.219], [4.918, 2.142, 10.162], [7.544, 6.204, 6.942], [9.976, 7.616, 11.063], [8.376, 9.32, 8.182], [4.934, 1.359, 11.574], [7.583, 2.402, 13.066], [3.107, 3.1, 7.328], [0.102, 6.146, 7.163], [7.594, 2.522, 5.769], [7.888, 10.376, 5.902], [8.782, 1.362, 12.762], [9.104, 5.886, 6.634], [1.35, 9.315, 8.364], [1.968, 1.516, 11.753], [9.498, 0.142, 10.411], [1.004, 5.596, 11.109], [2.081, 4.222, 7.863], [1.308, 1.248, 7.639], [0.946, 4.78, 6.856], [2.177, 1.953, 5.255], [1.104, 0.904, 12.978], [8.712, 1.345, 7.962], [6.535, 9.73, 10.83], [7.343, 9.203, 6.902], [6.665, 4.953, 6.361], [6.142, 1.916, 12.504], [1.139, 9.95, 5.775], [5.112, 10.262, 11.343], [4.019, 5.453, 9.487], [8.544, 0.18, 9.086], [5.803, 9.532, 7.294], [6.145, 2.661, 7.832], [0.892, 7.412, 6.514], [7.179, 6.339, 8.52], [6.883, 5.388, 14.187], [1.4, 3.739, 9.242], [9.004, -0.038, 11.989], [2.012, 0.276, 8.75], [4.918, 3.121, 5.517], [3.331, 4.748, 10.771], [10.025, 1.533, 5.673], [1.815, 0.776, 10.291], [-0.064, 7.971, 12.582], [5.257, 4.529, 9.118], [3.613, 2.255, 6.028], [4.717, 6.878, 9.678], [7.582, 9.708, 12.06], [0.873, 8.932, 23.384], [7.879, 7.261, 24.514], [-0.86, 4.824, 22.906], [-1.02, 5.439, 20.895], [7.94, 1.881, 22.302], [0.885, 2.042, 18.493], [7.888, 3.834, 23.412], [2.594, 4.883, 19.067], [4.486, 7.146, 20.815], [6.13, 6.016, 24.642], [4.547, 1.362, 20.431], [6.107, 0.381, 22.147], [4.377, 0.868, 24.088], [2.856, 8.416, 17.312], [6.102, 8.293, 21.053], [5.17, 2.822, 16.159], [5.968, 7.838, 17.666], [2.741, 8.292, 21.098], [2.62, -0.467, 23.921], [6.121, -0.468, 23.933], [4.376, 7.269, 24.508], [0.932, 1.152, 20.374], [2.638, 2.952, 21.89], [7.39, 2.652, 14.676], [4.312, 3.833, 19.003], [2.632, 8.455, 25.224], [6.122, 5.68, 20.977], [7.88, 0.864, 24.104], [-0.98, -0.396, 20.032], [0.882, 8.123, 17.576], [4.251, 7.0, 17.013], [2.64, 4.827, 22.904], [2.604, 5.634, 20.986], [0.879, 0.868, 24.086], [-0.57, 3.247, 17.597], [0.868, 6.362, 22.708], [5.86, 2.822, 19.578], [2.693, 0.416, 22.102], [7.759, 9.13, 19.461], [0.913, 3.822, 19.515], [0.891, 1.953, 22.305], [4.39, 3.841, 23.401], [4.012, 6.534, 18.997], [-0.881, -0.47, 23.931], [4.37, 6.361, 22.702], [2.629, 6.014, 24.645], [9.713, 6.973, 13.668], [-0.875, 8.45, 25.233], [0.937, 9.159, 15.561], [6.162, -0.274, 20.187], [6.119, 8.454, 25.233], [0.53, 4.655, 14.304], [0.889, 3.838, 23.403], [-0.87, 6.01, 24.651], [6.153, 2.962, 21.703], [6.145, 4.825, 22.904], [-0.998, 8.706, 17.778], [4.428, 9.531, 19.352], [7.853, 1.016, 20.427], [4.378, 8.934, 23.372], [2.658, -0.265, 20.116], [-0.88, 8.164, 20.993], [9.304, 4.685, 18.958], [7.846, 7.094, 20.655], [4.338, 1.951, 22.368], [0.876, 7.264, 24.513], [2.851, 5.395, 17.081], [0.969, 9.11, 19.502], [-0.858, 0.308, 22.07], [7.882, 6.358, 22.706], [7.873, 8.928, 23.387], [0.982, 7.304, 20.815], [8.018, 3.828, 12.452], [0.713, 6.283, 14.629], [3.019, 3.696, 14.66], [3.573, 3.791, 16.231], [1.017, 6.522, 18.942], [-0.861, 2.884, 21.912], [8.008, 7.364, 15.909], [10.017, 9.509, 12.813], [7.735, 8.347, 17.242], [2.852, 9.707, 13.62], [6.106, 1.178, 18.39], [-0.674, 0.725, 18.368], [5.026, 5.266, 16.046], [6.579, 4.313, 15.441], [8.259, 1.761, 17.025], [0.29, 6.548, 16.359], [7.756, 4.514, 16.677], [7.712, 3.543, 19.178], [7.313, 9.951, 16.584], [1.212, 0.267, 14.783], [8.26, 6.445, 18.794], [3.347, 8.039, 13.839], [2.464, 0.64, 18.319], [2.583, 6.481, 14.821], [-0.105, 1.154, 15.498], [2.385, 2.986, 17.317], [4.366, -0.025, 17.086], [4.286, 7.572, 12.521], [4.519, 8.236, 15.256]]}, "run_times": ["melt and quench of 2 cells with the learned potential PET-MAD, 64 runs (173 atoms): 2,351 to 5,609 s each on 4 vCPUs (AMD EPYC, Intel Xeon).", "r²SCAN relaxation, 127 runs (173 atoms): 161 to 933 s each on 16 vCPUs (AMD EPYC, Intel Xeon).", "HSE06 single point, 4 runs (173 atoms): 524 to 1,061 s each on 16 vCPUs (AMD EPYC, Intel Xeon)."]}